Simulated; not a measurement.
{"formula": "Y5Ir4Sn", "space_group": "P4/mmm", "property": "optical response and colour of a metal", "method": {"name": "r²SCAN", "program": "dft", "known_error": "In our tests on 21 metals, its reflectance near 633 nm missed the measured one by 4 percentage points in the median, but by 19 to 28 in copper, TiN and AuAl₂, and in an earlier test by 38 in VN."}, "notes": ["The spectrum is that of independent particles, without local fields or spin–orbit coupling. The free electrons' damping isn't calculated, but taken as 0.1 eV. The transitions between bands are smeared by 0.1 eV, and their lifetimes, which would smooth peaks and dips, are left out.", "A reflectance is a flat surface's at normal incidence, and the colour is that of its mirror reflection in daylight. They and ε are means over polarisations. The film is free-standing and has that mean ε, and the sunlight is AM1.5G. The sphere is far smaller than the wavelength, and a value for a range is a mean over photon energy.", "These are the figures of the magnetic order that is given, and can change much with that order. The plasma energy and colour can be far off if the moments are false.", "The lowest plasmon is taken as the first energy at which ε₁ rises through zero with an ε₂ under 2, or under 5 if that zero is sharp. The strongest peak of energy loss can lie far higher. Over 8 eV ε₁ often grazes zero, so the plasmon can be many eV wide, and another zero could have counted. Its energy hasn't been tested against measurement."], "caution": "The crystal's structure or ground state is in some doubt; see the notes after the results.", "structure": {"cell": {"a": 3.363, "c": 18.853}, "sites": [["Y", "1a", 0, 0, 0], ["Y", "2g", 0, 0, 0.1862], ["Y", "2g", 0, 0, 0.3724], ["Ir", "2h", 0.5, 0.5, 0.0934], ["Ir", "2h", 0.5, 0.5, 0.2822], ["Sn", "1d", 0.5, 0.5, 0.5]], "relaxed_in": "r²SCAN", "starting_structure": "a calculated one from the Alexandria database"}, "values": {"unscreened_plasma_energy_of_free_electrons_eV": 4.02, "least_unscreened_plasma_energy_over_polarisations_eV": 3.56, "polarisation_of_plasmon_and_onset": "across c", "lowest_plasmon_eV": 11.48, "interband_onset_eV": null, "reflectance_percent": {"450 nm": 39, "550 nm": 49, "633 nm": 59, "650 nm": 61}, "permittivity_at_633_nm": {"ε1": -6.4, "ε2": 12}, "interband_ε2": {"0.5 eV": 84, "0.75 eV": 72, "1 eV": 45, "1.25 eV": 30, "1.5 eV": 24, "2 eV": 11, "3 eV": 11, "5 eV": 11}, "plasmonic_quality_−ε1/ε2_at_633_nm": 0.53, "colour_CIELAB": {"L*": 76, "a*": 4, "b*": 11, "C*": 11}, "sunlight_absorbed_by_an_opaque_piece_percent": 39, "daylight_through_a_10_nm_film_percent": 37, "width_of_hyperbolic_range_eV": 0.0, "absorption_of_a_small_sphere_in_water_um2_per_um3": {"400 to 700 nm": 21, "700 to 1350 nm": 4.6}, "mean_interband_ε2_from_800_to_2500_nm": 49}, "ground_state": {"method": "r²SCAN", "program": "dft", "energy_above_hull_meV_per_atom": 33, "magnetic_order": "ferromagnetic", "kind_of_order_is_decided_in_this_method": false}, "notes_on_the_results": {"notes": ["The free electrons' plasma energy is 4.02 eV (4.2 across c and 3.6 along c). The plasmon is given for light polarised across c, where the crystal conducts best. That polarisation's ε₁ first rises through zero at 2.54 eV, but with an ε₂ of 11 that is too damped to count as a plasmon. The lowest zero that is sharp, or has little loss, is the plasmon at 11.48 eV.", "Up to 8 eV, the mean ε₂ of the transitions between bands has a local peak of 14 at 4.6 eV. For light polarised across c, the ε₂ of the transitions between bands is already over 1 at 0.3 eV, the lowest energy that is looked at, so no onset is given. A clear window, in which it stays under 1 just above the plasmon, is looked for only where the plasmon lies under 5 eV.", "The absorption of a small sphere of it in water has no strong, clear peak between 0.5 and 5 eV, but rises to 49 μm² per μm³ by 5 eV. The sphere's plasmon needs ε₁ near −3.5 and a small ε₂.", "From 4.44 eV to 4.85 eV, ε₁ is negative for one polarisation and positive for another, and that is the widest of several such stretches. But to count as hyperbolic it has to be larger in size than ε₂ in both, and no such range is 0.05 eV wide. Within that stretch it comes nearest at 4.66 eV, where ε is −1.4 + 14i across c and 1.3 + 14i along c.", "The remaining notes are on the crystal's structure and ground state.", "The magnetic order is undecided, since the lowest states are too close to rank with confidence. DFT often gives a metal weak moments that the real one lacks, so this one's may not be real.", "Spin–orbit coupling takes the ground state's largest spin moment from 0.16 to 0.04 μB."]}, "run_times": {"this_property": ["r²SCAN single point with independent-particle optics (10 atoms, 484 k-points, 242-point k-mesh for the optics, 176 bands, k·p interpolation between the k-points, spin-polarised): 82 s on 16 vCPUs (AMD EPYC)."]}}